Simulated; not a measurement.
{"material": "amorphous Nb₀.₉Ga₀.₁O₂.₄ on GaN", "family": "amorphous insulators on GaN and silicon carbide", "design": {"channel": "GaN", "host": "Nb", "guest": "Ga", "share": 0.1, "nitrogen": 0}, "what": "one periodic stack of amorphous Nb₀.₉Ga₀.₁O₂.₄ and GaN(0001), with two interfaces", "formula": "Ga123Nb27H18N120O81", "method": "Quenched from the melt with the learned potential PET-MAD, and partly relaxed in r²SCAN with the channel's inner planes held. The barriers use this stack's line-up, HSE06 edges for the channel, and dielectric-dependent PBE0 edges for the vibrating glass. The channel is two mirrored halves, whose backs are capped with hydrogen and face each other across a gap.", "check_against_measurements": {"summary": "Barriers for holes were compared with 18 photoemission values from three groups, mostly of simple oxides on GaN. A change of insulator within one group's values was 0.63 eV off, against 1.03 eV for predicting no change, but among the metal oxides alone it was hardly better than predicting no change. Barriers for electrons failed the same check (1.6 eV off, no better than no change), and oxynitrides, the interface's own dipole and the other properties are unchecked.", "properties": {"barrier for holes": {"bar": "missed, with an error in a change of 0.63 eV, where 0.5 was allowed and predicting no change gives 1.03", "least_change_taken_as_resolved": "0.65 eV"}}, "failed": {"barrier for electrons": "an error in a change of 1.63 eV, against a bar of 0.50 and 1.60 for predicting no change"}}, "known_limit": "Against 12 measured cases on GaN and SiC, ten of this method's conduction edges were within about 0.8 eV, as often high as low. MgO's was about 3 eV too low, and that of an oxide of Al and Ti 1.5 eV too high. So a change in the barrier for electrons between insulators was no better than predicting none.", "caveats": ["By our own rule, a cell is partly crystallised if its cations' strongest Bragg peak is over half a perfect crystal's. Glassy ones have 0.15 to 0.4 of it, and some lie between.", "The hybrid's gaps of these glasses can miss those of real films by about 2 eV either way. Silica's is 9.9 eV against a measured 8.9 (Afanas'ev and Stesmans, 2000), and MgO's barriers on GaN are 2.3 eV for holes and 0.1 for electrons, against a measured 1.2 and 2.8 (Supardan and colleagues, 2019)."], "quench_ps": 13.8, "partly_crystallised": false, "strongest_bragg_peak_of_the_cations": 0.235, "barriers_ev": {"electrons": 0.603, "holes": 1.652}, "r2scan_gap_at_one_k_point_ev": 2.358, "largest_force_left_ev_angstrom": 0.985, "structure_from_learned_potential": {"lattice_angstrom": [[9.567, 5.524, 0.0], [-9.567, 5.524, 0.0], [0.0, 0.0, 49.837]], "sites_fractional": [["Ga", 0.0058, 0.5016, 0.5628], ["Ga", 0.172, 0.8327, 0.5647], ["Ga", 0.9977, 0.0008, 0.564], ["Ga", 0.169, 0.335, 0.5622], ["Ga", 0.3368, 0.6694, 0.5638], ["Ga", 0.3342, 0.1655, 0.5638], ["Ga", 0.4985, 0.4949, 0.5642], ["Ga", 0.6666, 0.8321, 0.5612], ["Ga", 0.502, 0.9999, 0.5644], ["Ga", 0.6633, 0.331, 0.5638], ["Ga", 0.8346, 0.6653, 0.5569], ["Ga", 0.8351, 0.1697, 0.5613], ["N", 0.1707, 0.6691, 0.5497], ["N", 0.3351, 0.9992, 0.5507], ["N", 0.1659, 0.1646, 0.5508], ["N", 0.3368, 0.5027, 0.5505], ["N", 0.5013, 0.8349, 0.5493], ["N", 0.4987, 0.3308, 0.5495], ["N", 0.6662, 0.6626, 0.5499], ["N", 0.8329, 0.9998, 0.5494], ["N", 0.6666, 0.1673, 0.5504], ["N", 0.8338, 0.4972, 0.5506], ["N", 0.0029, 0.8346, 0.5514], ["N", 0.0032, 0.3356, 0.5493], ["Ga", 0.168, 0.6676, 0.5111], ["Ga", 0.3341, 0.0001, 0.5116], ["Ga", 0.1672, 0.1666, 0.5114], ["Ga", 0.3341, 0.501, 0.5113], ["Ga", 0.4992, 0.8338, 0.5109], ["Ga", 0.4995, 0.3327, 0.5111], ["Ga", 0.6646, 0.6655, 0.5103], ["Ga", 0.8335, 0.0001, 0.5107], ["Ga", 0.6657, 0.1661, 0.5112], ["Ga", 0.8331, 0.4975, 0.5106], ["Ga", 0.0027, 0.8355, 0.5109], ["Ga", 0.0009, 0.3339, 0.5106], ["N", 0.0, 0.5, 0.498], ["N", 0.1667, 0.8333, 0.498], ["N", 0.0, 0.0, 0.498], ["N", 0.1667, 0.3333, 0.498], ["N", 0.3333, 0.6667, 0.498], ["N", 0.3333, 0.1667, 0.498], ["N", 0.5, 0.5, 0.498], ["N", 0.6667, 0.8333, 0.498], ["N", 0.5, 0.0, 0.498], ["N", 0.6667, 0.3333, 0.498], ["N", 0.8333, 0.6667, 0.498], ["N", 0.8333, 0.1667, 0.498], ["Ga", 0.0, 0.5, 0.4588], ["Ga", 0.1667, 0.8333, 0.4588], ["Ga", 0.0, 0.0, 0.4588], ["Ga", 0.1667, 0.3333, 0.4588], ["Ga", 0.3333, 0.6667, 0.4588], ["Ga", 0.3333, 0.1667, 0.4588], ["Ga", 0.5, 0.5, 0.4588], ["Ga", 0.6667, 0.8333, 0.4588], ["Ga", 0.5, 0.0, 0.4588], ["Ga", 0.6667, 0.3333, 0.4588], ["Ga", 0.8333, 0.6667, 0.4588], ["Ga", 0.8333, 0.1667, 0.4588], ["N", 0.1667, 0.6667, 0.4459], ["N", 0.3333, 1.0, 0.4459], ["N", 0.1667, 0.1667, 0.4459], ["N", 0.3333, 0.5, 0.4459], ["N", 0.5, 0.8333, 0.4459], ["N", 0.5, 0.3333, 0.4459], ["N", 0.6667, 0.6667, 0.4459], ["N", 0.8333, 1.0, 0.4459], ["N", 0.6667, 0.1667, 0.4459], ["N", 0.8333, 0.5, 0.4459], ["N", 0.0, 0.8333, 0.4459], ["N", 1.0, 0.3333, 0.4459], ["Ga", 0.1667, 0.6667, 0.4066], ["Ga", 0.3333, 1.0, 0.4066], ["Ga", 0.1667, 0.1667, 0.4066], ["Ga", 0.3333, 0.5, 0.4066], ["Ga", 0.5, 0.8333, 0.4066], ["Ga", 0.5, 0.3333, 0.4066], ["Ga", 0.6667, 0.6667, 0.4066], ["Ga", 0.8333, 1.0, 0.4066], ["Ga", 0.6667, 0.1667, 0.4066], ["Ga", 0.8333, 0.5, 0.4066], ["Ga", 0.0, 0.8333, 0.4066], ["Ga", 1.0, 0.3333, 0.4066], ["N", 0.0, 0.5, 0.3938], ["N", 0.1667, 0.8333, 0.3938], ["N", 0.0, 0.0, 0.3938], ["N", 0.1667, 0.3333, 0.3938], ["N", 0.3333, 0.6667, 0.3938], ["N", 0.3333, 0.1667, 0.3938], ["N", 0.5, 0.5, 0.3938], ["N", 0.6667, 0.8333, 0.3938], ["N", 0.5, 0.0, 0.3938], ["N", 0.6667, 0.3333, 0.3938], ["N", 0.8333, 0.6667, 0.3938], ["N", 0.8333, 0.1667, 0.3938], ["Ga", 0.0, 0.5, 0.3545], ["Ga", 0.1667, 0.8333, 0.3545], ["Ga", 0.0, 0.0, 0.3545], ["Ga", 0.1667, 0.3333, 0.3545], ["Ga", 0.3333, 0.6667, 0.3545], ["Ga", 0.3333, 0.1667, 0.3545], ["Ga", 0.5, 0.5, 0.3545], ["Ga", 0.6667, 0.8333, 0.3545], ["Ga", 0.5, 0.0, 0.3545], ["Ga", 0.6667, 0.3333, 0.3545], ["Ga", 0.8333, 0.6667, 0.3545], ["Ga", 0.8333, 0.1667, 0.3545], ["N", 0.1667, 0.6667, 0.3417], ["N", 0.3333, 1.0, 0.3417], ["N", 0.1667, 0.1667, 0.3417], ["N", 0.3333, 0.5, 0.3417], ["N", 0.5, 0.8333, 0.3417], ["N", 0.5, 0.3333, 0.3417], ["N", 0.6667, 0.6667, 0.3417], ["N", 0.8333, 1.0, 0.3417], ["N", 0.6667, 0.1667, 0.3417], ["N", 0.8333, 0.5, 0.3417], ["N", 0.0, 0.8333, 0.3417], ["N", 1.0, 0.3333, 0.3417], ["H", 0.3333, 1.0, 0.3212], ["H", 0.1667, 0.1667, 0.3212], ["H", 0.3333, 0.5, 0.3212], ["H", 0.5, 0.8333, 0.3212], ["H", 0.6667, 0.6667, 0.3212], ["H", 0.6667, 0.1667, 0.3212], ["H", 0.8333, 0.5, 0.3212], ["H", 0.0, 0.8333, 0.3212], ["H", 1.0, 0.3333, 0.3212], ["Ga", 0.9954, 0.4999, 0.0004], ["Ga", 0.1686, 0.8353, 0.0004], ["Ga", 0.0034, 0.0025, 0.9991], ["Ga", 0.1644, 0.3348, 0.001], ["Ga", 0.3305, 0.6637, 0.0012], ["Ga", 0.3352, 0.1714, 0.9986], ["Ga", 0.4995, 0.5025, 0.0031], ["Ga", 0.6661, 0.8303, 0.9976], ["Ga", 0.4997, 0.0022, 0.9992], ["Ga", 0.6643, 0.3344, 0.9994], ["Ga", 0.8343, 0.6707, 0.0021], ["Ga", 0.8323, 0.1674, 0.0008], ["N", 0.1639, 0.6663, 0.0129], ["N", 0.3349, 0.0052, 0.0123], ["N", 0.169, 0.1687, 0.0127], ["N", 0.3307, 0.4985, 0.0144], ["N", 0.4991, 0.8342, 0.0115], ["N", 0.4998, 0.3335, 0.0131], ["N", 0.667, 0.6692, 0.0139], ["N", 0.834, 0.9998, 0.0115], ["N", 0.6649, 0.1682, 0.0128], ["N", 0.8282, 0.4994, 0.0136], ["N", 0.0036, 0.8378, 0.013], ["N", 0.9971, 0.3344, 0.0132], ["Ga", 0.166, 0.6665, 0.0521], ["Ga", 0.3341, 0.0014, 0.0516], ["Ga", 0.1675, 0.1667, 0.0518], ["Ga", 0.3326, 0.4995, 0.0529], ["Ga", 0.5006, 0.8339, 0.0513], ["Ga", 0.5, 0.3324, 0.0521], ["Ga", 0.667, 0.6677, 0.0525], ["Ga", 0.8335, 0.9995, 0.0513], ["Ga", 0.6662, 0.1671, 0.0519], ["Ga", 0.8322, 0.4993, 0.0523], ["Ga", 0.0011, 0.8346, 0.0521], ["Ga", 0.9996, 0.3336, 0.0522], ["N", 0.0, 0.5, 0.065], ["N", 0.1667, 0.8333, 0.065], ["N", 0.0, 0.0, 0.065], ["N", 0.1667, 0.3333, 0.065], ["N", 0.3333, 0.6667, 0.065], ["N", 0.3333, 0.1667, 0.065], ["N", 0.5, 0.5, 0.065], ["N", 0.6667, 0.8333, 0.065], ["N", 0.5, 0.0, 0.065], ["N", 0.6667, 0.3333, 0.065], ["N", 0.8333, 0.6667, 0.065], ["N", 0.8333, 0.1667, 0.065], ["Ga", 0.0, 0.5, 0.1042], ["Ga", 0.1667, 0.8333, 0.1042], ["Ga", 0.0, 0.0, 0.1042], ["Ga", 0.1667, 0.3333, 0.1042], ["Ga", 0.3333, 0.6667, 0.1042], ["Ga", 0.3333, 0.1667, 0.1042], ["Ga", 0.5, 0.5, 0.1042], ["Ga", 0.6667, 0.8333, 0.1042], ["Ga", 0.5, 0.0, 0.1042], ["Ga", 0.6667, 0.3333, 0.1042], ["Ga", 0.8333, 0.6667, 0.1042], ["Ga", 0.8333, 0.1667, 0.1042], ["N", 0.1667, 0.6667, 0.1171], ["N", 0.3333, 1.0, 0.1171], ["N", 0.1667, 0.1667, 0.1171], ["N", 0.3333, 0.5, 0.1171], ["N", 0.5, 0.8333, 0.1171], ["N", 0.5, 0.3333, 0.1171], ["N", 0.6667, 0.6667, 0.1171], ["N", 0.8333, 1.0, 0.1171], ["N", 0.6667, 0.1667, 0.1171], ["N", 0.8333, 0.5, 0.1171], ["N", 0.0, 0.8333, 0.1171], ["N", 1.0, 0.3333, 0.1171], ["Ga", 0.1667, 0.6667, 0.1563], ["Ga", 0.3333, 1.0, 0.1563], ["Ga", 0.1667, 0.1667, 0.1563], ["Ga", 0.3333, 0.5, 0.1563], ["Ga", 0.5, 0.8333, 0.1563], ["Ga", 0.5, 0.3333, 0.1563], ["Ga", 0.6667, 0.6667, 0.1563], ["Ga", 0.8333, 1.0, 0.1563], ["Ga", 0.6667, 0.1667, 0.1563], ["Ga", 0.8333, 0.5, 0.1563], ["Ga", 0.0, 0.8333, 0.1563], ["Ga", 1.0, 0.3333, 0.1563], ["N", 0.0, 0.5, 0.1692], ["N", 0.1667, 0.8333, 0.1692], ["N", 0.0, 0.0, 0.1692], ["N", 0.1667, 0.3333, 0.1692], ["N", 0.3333, 0.6667, 0.1692], ["N", 0.3333, 0.1667, 0.1692], ["N", 0.5, 0.5, 0.1692], ["N", 0.6667, 0.8333, 0.1692], ["N", 0.5, 0.0, 0.1692], ["N", 0.6667, 0.3333, 0.1692], ["N", 0.8333, 0.6667, 0.1692], ["N", 0.8333, 0.1667, 0.1692], ["Ga", 0.0, 0.5, 0.2085], ["Ga", 0.1667, 0.8333, 0.2085], ["Ga", 0.0, 0.0, 0.2085], ["Ga", 0.1667, 0.3333, 0.2085], ["Ga", 0.3333, 0.6667, 0.2085], ["Ga", 0.3333, 0.1667, 0.2085], ["Ga", 0.5, 0.5, 0.2085], ["Ga", 0.6667, 0.8333, 0.2085], ["Ga", 0.5, 0.0, 0.2085], ["Ga", 0.6667, 0.3333, 0.2085], ["Ga", 0.8333, 0.6667, 0.2085], ["Ga", 0.8333, 0.1667, 0.2085], ["N", 0.1667, 0.6667, 0.2213], ["N", 0.3333, 1.0, 0.2213], ["N", 0.1667, 0.1667, 0.2213], ["N", 0.3333, 0.5, 0.2213], ["N", 0.5, 0.8333, 0.2213], ["N", 0.5, 0.3333, 0.2213], ["N", 0.6667, 0.6667, 0.2213], ["N", 0.8333, 1.0, 0.2213], ["N", 0.6667, 0.1667, 0.2213], ["N", 0.8333, 0.5, 0.2213], ["N", 0.0, 0.8333, 0.2213], ["N", 1.0, 0.3333, 0.2213], ["H", 0.3333, 1.0, 0.2418], ["H", 0.1667, 0.1667, 0.2418], ["H", 0.3333, 0.5, 0.2418], ["H", 0.5, 0.8333, 0.2418], ["H", 0.6667, 0.6667, 0.2418], ["H", 0.6667, 0.1667, 0.2418], ["H", 0.8333, 0.5, 0.2418], ["H", 0.0, 0.8333, 0.2418], ["H", 1.0, 0.3333, 0.2418], ["O", 0.4565, 0.1607, 0.6445], ["O", 0.3002, 0.6083, 0.9659], ["Nb", 0.8322, 0.6153, 0.7855], ["O", 0.1964, 0.1228, 0.9094], ["Nb", 0.5266, 0.8373, 0.6185], ["O", 0.5007, 0.7681, 0.6531], ["Nb", 0.55, 0.7008, 0.7874], ["O", 0.0419, 0.026, 0.9623], ["O", 0.5773, 0.8814, 0.7886], ["Ga", 0.657, 0.7101, 0.9344], ["Nb", 0.5688, 0.0435, 0.8803], ["Nb", 0.2052, 0.3734, 0.6351], ["O", 0.3429, 0.6177, 0.7993], ["O", 0.2019, 0.5355, 0.6444], ["O", 0.3267, 0.6582, 0.8552], ["O", 0.6412, 0.4422, 0.6517], ["O", 0.3033, 0.1237, 0.8598], ["Nb", 0.4646, 0.9647, 0.7758], ["O", 0.0091, 0.6425, 0.6471], ["O", 0.1451, 0.4897, 0.9115], ["O", 0.7697, 0.8449, 0.909], ["O", 0.6639, 0.5415, 0.9295], ["O", 0.3421, 0.1564, 0.6005], ["O", 0.9301, 0.192, 0.8631], ["Nb", 0.3117, 0.5697, 0.9308], ["O", 0.0301, 0.532, 0.5983], ["O", 0.3058, 0.8358, 0.6455], ["O", 0.8197, 0.5517, 0.8185], ["O", 0.8602, 0.1889, 0.5976], ["O", 0.1823, 0.8353, 0.6016], ["O", 0.5384, 0.6113, 0.8206], ["O", 0.3367, 0.8874, 0.8103], ["O", 0.7367, 0.7186, 0.7817], ["O", 0.3778, 0.0434, 0.7501], ["Ga", 0.9769, 0.4709, 0.9037], ["O", 0.123, 0.6205, 0.8212], ["O", 0.683, 0.9701, 0.8667], ["Ga", 0.3844, 0.7951, 0.6752], ["O", 0.4947, 0.4606, 0.5999], ["O", 0.5336, 0.533, 0.7], ["O", 0.727, 0.9851, 0.6364], ["O", 0.5988, 0.202, 0.8632], ["O", 0.0991, 0.4866, 0.7664], ["O", 0.6421, 0.3269, 0.6002], ["Nb", 0.8361, 0.5366, 0.9439], ["O", 0.338, 0.6645, 0.7013], ["O", 0.1629, 0.0033, 0.6468], ["Nb", 0.4627, 0.2963, 0.8647], ["O", 0.3922, 0.4179, 0.8583], ["O", 0.3995, 0.9088, 0.8674], ["O", 0.356, 0.6939, 0.6005], ["O", 0.3558, 0.2069, 0.9604], ["O", 0.9537, 0.6169, 0.915], ["O", 0.3256, 0.7894, 0.7619], ["O", 0.1956, 0.8924, 0.9085], ["O", 0.6524, 0.3352, 0.96], ["O", 0.9681, 0.1437, 0.917], ["Nb", 0.2964, 0.0041, 0.6295], ["O", 0.4908, 0.078, 0.9141], ["O", 0.253, 0.3843, 0.7208], ["Nb", 0.4998, 0.0854, 0.7216], ["O", 0.8543, 0.6819, 0.9655], ["O", 0.7956, 0.1661, 0.964], ["Nb", 0.6381, 0.4469, 0.6896], ["O", 0.5047, 0.0279, 0.9616], ["Nb", 0.2526, 0.7866, 0.841], ["Nb", 0.1155, 0.178, 0.9395], ["O", 0.9779, 0.4654, 0.8672], ["Nb", 0.1366, 0.6568, 0.6259], ["Nb", 0.3302, 0.9147, 0.9352], ["O", 0.3547, 0.3593, 0.6453], ["O", 0.508, 0.9842, 0.6015], ["Nb", 0.392, 0.5498, 0.7188], ["O", 0.7134, 0.4231, 0.7749], ["O", 0.8311, 0.3008, 0.8186], ["Nb", 0.8979, 0.0889, 0.6222], ["O", 0.4808, 0.6166, 0.7543], ["O", 0.5755, 0.2681, 0.708], ["O", 0.3058, 0.3748, 0.9278], ["O", 0.4859, 0.6364, 0.9162], ["O", 0.643, 0.801, 0.5972], ["O", 0.349, 0.7712, 0.9241], ["O", 0.9808, 0.9738, 0.8748], ["Nb", 0.6786, 0.3241, 0.8084], ["O", 0.8034, 0.3446, 0.9198], ["O", 0.213, 0.8523, 0.9643], ["Nb", 0.9806, 0.3427, 0.8432], ["Nb", 0.5129, 0.333, 0.6233], ["O", 0.9514, 0.494, 0.9649], ["Nb", 0.1707, 0.6433, 0.7825], ["Nb", 0.8358, 0.0064, 0.8909], ["O", 0.1331, 0.8396, 0.8549], ["Nb", 0.4692, 0.3724, 0.9394], ["O", 0.6022, 0.0411, 0.7455], ["O", 0.557, 0.1442, 0.7961], ["O", 0.8032, 0.5542, 0.7011], ["O", 0.9628, 0.9955, 0.6001], ["O", 0.6625, 0.8158, 0.9619], ["O", 0.1779, 0.342, 0.5989], ["Nb", 0.6793, 0.174, 0.9397], ["O", 0.1602, 0.3843, 0.8297], ["O", 0.5002, 0.3276, 0.9006], ["O", 0.0197, 0.6938, 0.7759], ["O", 0.0346, 0.2177, 0.647], ["Nb", 0.3482, 0.5345, 0.8349], ["O", 0.1258, 0.3072, 0.9649], ["O", 0.4404, 0.9574, 0.695], ["Nb", 0.1534, 0.99, 0.8824], ["O", 0.5608, 0.3552, 0.83], ["O", 0.7088, 0.071, 0.9114], ["O", 0.4924, 0.4973, 0.9664]]}, "structure_after_r2scan": {"lattice_angstrom": [[9.567, 5.524, 0.0], [-9.567, 5.524, 0.0], [0.0, 0.0, 49.837]], "sites_fractional": [["Ga", 0.0051, 0.5018, 0.5628], ["Ga", 0.1721, 0.8334, 0.5642], ["Ga", 0.9963, 0.0003, 0.5643], ["Ga", 0.1689, 0.3346, 0.5621], ["Ga", 0.3367, 0.6691, 0.5635], ["Ga", 0.335, 0.1662, 0.564], ["Ga", 0.4992, 0.4951, 0.5649], ["Ga", 0.6655, 0.8317, 0.5613], ["Ga", 0.5016, 0.9992, 0.5645], ["Ga", 0.6637, 0.3316, 0.5646], ["Ga", 0.8343, 0.6655, 0.5575], ["Ga", 0.8349, 0.1697, 0.5614], ["N", 0.1703, 0.6689, 0.5497], ["N", 0.3356, 0.0002, 0.5507], ["N", 0.1658, 0.164, 0.551], ["N", 0.3374, 0.5021, 0.5507], ["N", 0.5008, 0.8349, 0.5493], ["N", 0.4997, 0.3315, 0.55], ["N", 0.6659, 0.6628, 0.5501], ["N", 0.8323, 0.9999, 0.5496], ["N", 0.6661, 0.1678, 0.5508], ["N", 0.8333, 0.4973, 0.5507], ["N", 0.0026, 0.8349, 0.5514], ["N", 0.0031, 0.3358, 0.5495], ["Ga", 0.168, 0.6675, 0.5111], ["Ga", 0.3344, 0.0004, 0.5116], ["Ga", 0.1671, 0.1664, 0.5115], ["Ga", 0.3344, 0.501, 0.5114], ["Ga", 0.4992, 0.8339, 0.5108], ["Ga", 0.4997, 0.333, 0.5113], ["Ga", 0.6646, 0.6655, 0.5105], ["Ga", 0.8334, 0.0002, 0.5107], ["Ga", 0.6655, 0.1663, 0.5114], ["Ga", 0.8329, 0.4975, 0.5107], ["Ga", 0.0024, 0.8355, 0.5109], ["Ga", 0.0009, 0.334, 0.5107], ["N", 0.0, 0.5, 0.498], ["N", 0.1667, 0.8333, 0.498], ["N", 0.0, 0.0, 0.498], ["N", 0.1667, 0.3333, 0.498], ["N", 0.3333, 0.6667, 0.498], ["N", 0.3333, 0.1667, 0.498], ["N", 0.5, 0.5, 0.498], ["N", 0.6667, 0.8333, 0.498], ["N", 0.5, 0.0, 0.498], ["N", 0.6667, 0.3333, 0.498], ["N", 0.8333, 0.6667, 0.498], ["N", 0.8333, 0.1667, 0.498], ["Ga", 0.0, 0.5, 0.4588], ["Ga", 0.1667, 0.8333, 0.4588], ["Ga", 0.0, 0.0, 0.4588], ["Ga", 0.1667, 0.3333, 0.4588], ["Ga", 0.3333, 0.6667, 0.4588], ["Ga", 0.3333, 0.1667, 0.4588], ["Ga", 0.5, 0.5, 0.4588], ["Ga", 0.6667, 0.8333, 0.4588], ["Ga", 0.5, 0.0, 0.4588], ["Ga", 0.6667, 0.3333, 0.4588], ["Ga", 0.8333, 0.6667, 0.4588], ["Ga", 0.8333, 0.1667, 0.4588], ["N", 0.1667, 0.6667, 0.4459], ["N", 0.3333, 1.0, 0.4459], ["N", 0.1667, 0.1667, 0.4459], ["N", 0.3333, 0.5, 0.4459], ["N", 0.5, 0.8333, 0.4459], ["N", 0.5, 0.3333, 0.4459], ["N", 0.6667, 0.6667, 0.4459], ["N", 0.8333, 1.0, 0.4459], ["N", 0.6667, 0.1667, 0.4459], ["N", 0.8333, 0.5, 0.4459], ["N", 0.0, 0.8333, 0.4459], ["N", 1.0, 0.3333, 0.4459], ["Ga", 0.1667, 0.6667, 0.4066], ["Ga", 0.3333, 1.0, 0.4066], ["Ga", 0.1667, 0.1667, 0.4066], ["Ga", 0.3333, 0.5, 0.4066], ["Ga", 0.5, 0.8333, 0.4066], ["Ga", 0.5, 0.3333, 0.4066], ["Ga", 0.6667, 0.6667, 0.4066], ["Ga", 0.8333, 1.0, 0.4066], ["Ga", 0.6667, 0.1667, 0.4066], ["Ga", 0.8333, 0.5, 0.4066], ["Ga", 0.0, 0.8333, 0.4066], ["Ga", 1.0, 0.3333, 0.4066], ["N", 0.0, 0.5, 0.3938], ["N", 0.1667, 0.8333, 0.3938], ["N", 0.0, 0.0, 0.3938], ["N", 0.1667, 0.3333, 0.3938], ["N", 0.3333, 0.6667, 0.3938], ["N", 0.3333, 0.1667, 0.3938], ["N", 0.5, 0.5, 0.3938], ["N", 0.6667, 0.8333, 0.3938], ["N", 0.5, 0.0, 0.3938], ["N", 0.6667, 0.3333, 0.3938], ["N", 0.8333, 0.6667, 0.3938], ["N", 0.8333, 0.1667, 0.3938], ["Ga", 0.0, 0.5, 0.3545], ["Ga", 0.1667, 0.8333, 0.3545], ["Ga", 0.0, 0.0, 0.3545], ["Ga", 0.1667, 0.3333, 0.3545], ["Ga", 0.3333, 0.6667, 0.3545], ["Ga", 0.3333, 0.1667, 0.3545], ["Ga", 0.5, 0.5, 0.3545], ["Ga", 0.6667, 0.8333, 0.3545], ["Ga", 0.5, 0.0, 0.3545], ["Ga", 0.6667, 0.3333, 0.3545], ["Ga", 0.8333, 0.6667, 0.3545], ["Ga", 0.8333, 0.1667, 0.3545], ["N", 0.1667, 0.6667, 0.3417], ["N", 0.3333, 1.0, 0.3417], ["N", 0.1667, 0.1667, 0.3417], ["N", 0.3333, 0.5, 0.3417], ["N", 0.5, 0.8333, 0.3417], ["N", 0.5, 0.3333, 0.3417], ["N", 0.6667, 0.6667, 0.3417], ["N", 0.8333, 1.0, 0.3417], ["N", 0.6667, 0.1667, 0.3417], ["N", 0.8333, 0.5, 0.3417], ["N", 0.0, 0.8333, 0.3417], ["N", 1.0, 0.3333, 0.3417], ["H", 0.3333, 1.0, 0.3212], ["H", 0.1667, 0.1667, 0.3212], ["H", 0.3333, 0.5, 0.3212], ["H", 0.5, 0.8333, 0.3212], ["H", 0.6667, 0.6667, 0.3212], ["H", 0.6667, 0.1667, 0.3212], ["H", 0.8333, 0.5, 0.3212], ["H", 0.0, 0.8333, 0.3212], ["H", 1.0, 0.3333, 0.3212], ["Ga", 0.9954, 0.4992, 0.0002], ["Ga", 0.169, 0.8346, 0.0003], ["Ga", 0.0034, 0.0016, 0.9992], ["Ga", 0.1644, 0.3337, 0.0002], ["Ga", 0.33, 0.6624, 0.0012], ["Ga", 0.3351, 0.1704, 0.9983], ["Ga", 0.499, 0.5009, 0.002], ["Ga", 0.6653, 0.8288, 0.9977], ["Ga", 0.4991, 0.0008, 0.9991], ["Ga", 0.664, 0.3326, 0.999], ["Ga", 0.8335, 0.6686, 0.0015], ["Ga", 0.8317, 0.1659, 0.0006], ["N", 0.1637, 0.6654, 0.013], ["N", 0.3349, 0.0047, 0.0123], ["N", 0.1691, 0.1682, 0.0125], ["N", 0.3308, 0.4969, 0.0141], ["N", 0.4986, 0.8331, 0.0116], ["N", 0.4999, 0.3326, 0.0127], ["N", 0.6663, 0.6669, 0.0136], ["N", 0.8336, 0.9986, 0.0115], ["N", 0.6647, 0.1672, 0.0127], ["N", 0.828, 0.4979, 0.0134], ["N", 0.0029, 0.8359, 0.0127], ["N", 0.9973, 0.3332, 0.0128], ["Ga", 0.166, 0.6664, 0.0521], ["Ga", 0.334, 0.0015, 0.0516], ["Ga", 0.1676, 0.167, 0.0517], ["Ga", 0.3326, 0.4992, 0.0526], ["Ga", 0.5004, 0.8337, 0.0513], ["Ga", 0.5, 0.3326, 0.0519], ["Ga", 0.6667, 0.6672, 0.0523], ["Ga", 0.8333, 0.9993, 0.0513], ["Ga", 0.6661, 0.1671, 0.0518], ["Ga", 0.832, 0.4992, 0.0521], ["Ga", 0.0008, 0.8342, 0.0519], ["Ga", 0.9998, 0.3335, 0.052], ["N", 0.0, 0.5, 0.065], ["N", 0.1667, 0.8333, 0.065], ["N", 0.0, 0.0, 0.065], ["N", 0.1667, 0.3333, 0.065], ["N", 0.3333, 0.6667, 0.065], ["N", 0.3333, 0.1667, 0.065], ["N", 0.5, 0.5, 0.065], ["N", 0.6667, 0.8333, 0.065], ["N", 0.5, 0.0, 0.065], ["N", 0.6667, 0.3333, 0.065], ["N", 0.8333, 0.6667, 0.065], ["N", 0.8333, 0.1667, 0.065], ["Ga", 0.0, 0.5, 0.1042], ["Ga", 0.1667, 0.8333, 0.1042], ["Ga", 0.0, 0.0, 0.1042], ["Ga", 0.1667, 0.3333, 0.1042], ["Ga", 0.3333, 0.6667, 0.1042], ["Ga", 0.3333, 0.1667, 0.1042], ["Ga", 0.5, 0.5, 0.1042], ["Ga", 0.6667, 0.8333, 0.1042], ["Ga", 0.5, 0.0, 0.1042], ["Ga", 0.6667, 0.3333, 0.1042], ["Ga", 0.8333, 0.6667, 0.1042], ["Ga", 0.8333, 0.1667, 0.1042], ["N", 0.1667, 0.6667, 0.1171], ["N", 0.3333, 1.0, 0.1171], ["N", 0.1667, 0.1667, 0.1171], ["N", 0.3333, 0.5, 0.1171], ["N", 0.5, 0.8333, 0.1171], ["N", 0.5, 0.3333, 0.1171], ["N", 0.6667, 0.6667, 0.1171], ["N", 0.8333, 1.0, 0.1171], ["N", 0.6667, 0.1667, 0.1171], ["N", 0.8333, 0.5, 0.1171], ["N", 0.0, 0.8333, 0.1171], ["N", 1.0, 0.3333, 0.1171], ["Ga", 0.1667, 0.6667, 0.1563], ["Ga", 0.3333, 1.0, 0.1563], ["Ga", 0.1667, 0.1667, 0.1563], ["Ga", 0.3333, 0.5, 0.1563], ["Ga", 0.5, 0.8333, 0.1563], ["Ga", 0.5, 0.3333, 0.1563], ["Ga", 0.6667, 0.6667, 0.1563], ["Ga", 0.8333, 1.0, 0.1563], ["Ga", 0.6667, 0.1667, 0.1563], ["Ga", 0.8333, 0.5, 0.1563], ["Ga", 0.0, 0.8333, 0.1563], ["Ga", 1.0, 0.3333, 0.1563], ["N", 0.0, 0.5, 0.1692], ["N", 0.1667, 0.8333, 0.1692], ["N", 0.0, 0.0, 0.1692], ["N", 0.1667, 0.3333, 0.1692], ["N", 0.3333, 0.6667, 0.1692], ["N", 0.3333, 0.1667, 0.1692], ["N", 0.5, 0.5, 0.1692], ["N", 0.6667, 0.8333, 0.1692], ["N", 0.5, 0.0, 0.1692], ["N", 0.6667, 0.3333, 0.1692], ["N", 0.8333, 0.6667, 0.1692], ["N", 0.8333, 0.1667, 0.1692], ["Ga", 0.0, 0.5, 0.2085], ["Ga", 0.1667, 0.8333, 0.2085], ["Ga", 0.0, 0.0, 0.2085], ["Ga", 0.1667, 0.3333, 0.2085], ["Ga", 0.3333, 0.6667, 0.2085], ["Ga", 0.3333, 0.1667, 0.2085], ["Ga", 0.5, 0.5, 0.2085], ["Ga", 0.6667, 0.8333, 0.2085], ["Ga", 0.5, 0.0, 0.2085], ["Ga", 0.6667, 0.3333, 0.2085], ["Ga", 0.8333, 0.6667, 0.2085], ["Ga", 0.8333, 0.1667, 0.2085], ["N", 0.1667, 0.6667, 0.2213], ["N", 0.3333, 1.0, 0.2213], ["N", 0.1667, 0.1667, 0.2213], ["N", 0.3333, 0.5, 0.2213], ["N", 0.5, 0.8333, 0.2213], ["N", 0.5, 0.3333, 0.2213], ["N", 0.6667, 0.6667, 0.2213], ["N", 0.8333, 1.0, 0.2213], ["N", 0.6667, 0.1667, 0.2213], ["N", 0.8333, 0.5, 0.2213], ["N", 0.0, 0.8333, 0.2213], ["N", 1.0, 0.3333, 0.2213], ["H", 0.3333, 1.0, 0.2418], ["H", 0.1667, 0.1667, 0.2418], ["H", 0.3333, 0.5, 0.2418], ["H", 0.5, 0.8333, 0.2418], ["H", 0.6667, 0.6667, 0.2418], ["H", 0.6667, 0.1667, 0.2418], ["H", 0.8333, 0.5, 0.2418], ["H", 0.0, 0.8333, 0.2418], ["H", 1.0, 0.3333, 0.2418], ["O", 0.4643, 0.165, 0.6443], ["O", 0.295, 0.6014, 0.9663], ["Nb", 0.7772, 0.5518, 0.7617], ["O", 0.1927, 0.1083, 0.9098], ["Nb", 0.522, 0.8347, 0.6191], ["O", 0.4975, 0.7545, 0.653], ["Nb", 0.5115, 0.6532, 0.7817], ["O", 0.0395, 0.0223, 0.9625], ["O", 0.5544, 0.8404, 0.7837], ["Ga", 0.6515, 0.6988, 0.9353], ["Nb", 0.5601, 0.024, 0.8802], ["Nb", 0.2011, 0.3683, 0.6349], ["O", 0.3199, 0.5826, 0.7973], ["O", 0.2014, 0.5332, 0.6434], ["O", 0.3108, 0.6385, 0.8513], ["O", 0.6381, 0.443, 0.6567], ["O", 0.3021, 0.1148, 0.8599], ["Nb", 0.4552, 0.9411, 0.7757], ["O", 0.0264, 0.6546, 0.6481], ["O", 0.1396, 0.4811, 0.9117], ["O", 0.7676, 0.8354, 0.9103], ["O", 0.6594, 0.5315, 0.9284], ["O", 0.3495, 0.1626, 0.6007], ["O", 0.9124, 0.1788, 0.8634], ["Nb", 0.3039, 0.5547, 0.9317], ["O", 0.0238, 0.5329, 0.5984], ["O", 0.3201, 0.8361, 0.6433], ["O", 0.7899, 0.515, 0.7992], ["O", 0.8555, 0.1867, 0.5979], ["O", 0.1858, 0.8384, 0.601], ["O", 0.524, 0.5814, 0.8148], ["O", 0.3392, 0.8826, 0.8101], ["O", 0.6777, 0.6464, 0.7674], ["O", 0.3707, 0.0247, 0.7486], ["Ga", 0.9722, 0.4609, 0.9021], ["O", 0.1064, 0.6215, 0.8157], ["O", 0.6762, 0.9491, 0.8676], ["Ga", 0.3718, 0.7721, 0.6741], ["O", 0.5018, 0.4659, 0.6008], ["O", 0.4686, 0.4539, 0.7005], ["O", 0.7184, 0.984, 0.637], ["O", 0.5964, 0.1866, 0.8647], ["O", 0.0811, 0.4629, 0.7642], ["O", 0.6482, 0.3338, 0.6014], ["Nb", 0.8321, 0.5262, 0.9433], ["O", 0.3085, 0.6309, 0.6982], ["O", 0.1721, 0.9975, 0.6462], ["Nb", 0.466, 0.2851, 0.8628], ["O", 0.3959, 0.404, 0.8547], ["O", 0.3934, 0.8922, 0.866], ["O", 0.3529, 0.6916, 0.6002], ["O", 0.3537, 0.2018, 0.9601], ["O", 0.9469, 0.605, 0.914], ["O", 0.2955, 0.7672, 0.7618], ["O", 0.1928, 0.8798, 0.908], ["O", 0.6526, 0.329, 0.9598], ["O", 0.9669, 0.1357, 0.9165], ["Nb", 0.307, 0.0056, 0.6283], ["O", 0.4856, 0.0644, 0.914], ["O", 0.1751, 0.3403, 0.7152], ["Nb", 0.4919, 0.0607, 0.721], ["O", 0.8447, 0.6707, 0.9649], ["O", 0.7946, 0.1613, 0.9639], ["Nb", 0.6158, 0.425, 0.6942], ["O", 0.5043, 0.0219, 0.9616], ["Nb", 0.2432, 0.7715, 0.8388], ["Nb", 0.1146, 0.1703, 0.9388], ["O", 0.9754, 0.4576, 0.8656], ["Nb", 0.1413, 0.6585, 0.6248], ["Nb", 0.3271, 0.9038, 0.9348], ["O", 0.3514, 0.3532, 0.6445], ["O", 0.5028, 0.9824, 0.6017], ["Nb", 0.3295, 0.4948, 0.7161], ["O", 0.6638, 0.3513, 0.7633], ["O", 0.8243, 0.2918, 0.8161], ["Nb", 0.8898, 0.0847, 0.6223], ["O", 0.408, 0.5512, 0.7509], ["O", 0.5657, 0.2446, 0.7046], ["O", 0.3024, 0.363, 0.9262], ["O", 0.4794, 0.6267, 0.9172], ["O", 0.6396, 0.8034, 0.5973], ["O", 0.3446, 0.759, 0.9246], ["O", 0.9794, 0.9656, 0.8746], ["Nb", 0.6777, 0.3154, 0.802], ["O", 0.8009, 0.336, 0.9195], ["O", 0.2126, 0.8473, 0.9644], ["Nb", 0.9654, 0.3249, 0.8422], ["Nb", 0.5188, 0.3381, 0.6248], ["O", 0.9517, 0.4918, 0.9647], ["Nb", 0.1247, 0.6235, 0.7769], ["Nb", 0.8321, 0.993, 0.891], ["O", 0.1307, 0.8293, 0.8546], ["Nb", 0.4668, 0.3637, 0.9378], ["O", 0.5935, 0.0115, 0.7424], ["O", 0.5562, 0.1116, 0.7926], ["O", 0.7475, 0.5322, 0.72], ["O", 0.9573, 0.9935, 0.6004], ["O", 0.6574, 0.8079, 0.9622], ["O", 0.1763, 0.3403, 0.5988], ["Nb", 0.6771, 0.1636, 0.9392], ["O", 0.1444, 0.3631, 0.8299], ["O", 0.4967, 0.3167, 0.8994], ["O", 0.9756, 0.6491, 0.7611], ["O", 0.0293, 0.213, 0.6467], ["Nb", 0.3342, 0.5123, 0.8318], ["O", 0.1315, 0.3068, 0.9638], ["O", 0.4187, 0.9271, 0.6953], ["Nb", 0.1513, 0.9781, 0.8819], ["O", 0.56, 0.3258, 0.827], ["O", 0.7049, 0.0592, 0.9115], ["O", 0.4895, 0.4895, 0.9653]]}, "definitions": "The barrier for holes is the channel's valence edge less the insulator's, and that for electrons is the insulator's conduction edge less the channel's. By our own rule, the glass's valence edge passes over one filled level for every 20 anions, which in oxides usually puts it 0.2 to 0.7 eV under the highest, and with nitrogen can put it further. Its conduction edge passes over up to as many empty levels that are spread over fewer than ten atoms.", "run_times": ["r²SCAN and HSE06 on the channel's crystal (4 atoms): 11 s on 16 vCPUs (Intel Xeon).", "melt, quench and vibrations of the glass with PET-MAD, 6 runs (102 atoms): 2,081 to 2,597 s each on 4 vCPUs (AMD EPYC).", "r²SCAN relaxation of the glass in the DFT code, 6 runs (102 atoms): 242 to 1,016 s each on 16 vCPUs (AMD EPYC, Intel Xeon).", "levels of the glass in the DFT code, once with HSE06 and twice with dielectric-dependent PBE0, 6 runs (102 atoms): 358 to 429 s each on 16 vCPUs (AMD EPYC).", "melt and quench of the insulator on the channel with PET-MAD, 10 runs (279 atoms): 585 to 1,452 s each on 16 vCPUs (AMD EPYC, Intel Xeon).", "r²SCAN relaxation of the stack in the DFT code, 10 runs (369 atoms): 603 to 1,442 s each on 16 vCPUs (Intel Xeon)."]}